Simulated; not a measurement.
{"formula": "Ba3Mg7Sn4", "space_group": "C2/m", "property": "Bader charges", "method": {"name": "r²SCAN, with Bader's analysis of the density", "program": "our DFT code", "known_error": "In our tests on over 100 crystals, our DFT code's and VASP's mean charges of an element differed by 0.01 e in the median, and by about 0.3 e at most, in perchlorates, where our DFT code's match a calculation with all the electrons."}, "notes": ["Sites are numbered by element in the order of the structure's list, and are given only where an element's atoms differ by 0.05 e or more.", "A Bader charge is not an oxidation state: in a salt it's usually smaller, and in an alloy it also counts how the atoms share the space.", "Our own script averages the atoms' charges, and gives any maximum of the density on a bond between two like atoms of a non-metal or metalloid to those atoms.", "Electrons between the atoms, as in an electride, count as an atom's unless the density has a maximum there.", "The values leave out spin–orbit coupling."], "values": {"mean_charges_e": {"Ba": 1.14, "Mg": 1.02, "Sn": -2.63}, "charges_of_unlike_sites_e": {"Ba1": 1.24, "Ba2": 1.09, "Mg1": 0.47, "Mg2": 1.0, "Mg3": 1.35, "Mg4": 0.97, "Sn1": -2.6, "Sn2": -2.66}, "mean_basin_volumes_Å3": {"Ba": 29.5, "Mg": 14.3, "Sn": 55.5}}, "structure": {"cell": {"a": 18.46, "b": 4.908, "c": 11.073, "beta": 125.04}, "sites": [["Ba", "2a", 0, 0, 0], ["Ba", "4i", 0.3029, 0, 0.3008], ["Mg", "2c", 0, 0, 0.5], ["Mg", "4i", 0.1586, 0, 0.4279], ["Mg", "4i", 0.3239, 0, 0.9774], ["Mg", "4i", 0.4951, 0, 0.696], ["Sn", "4i", 0.1265, 0, 0.8431], ["Sn", "4i", 0.346, 0, 0.7234]], "relaxed_in": "r²SCAN", "starting_structure": "a calculated one from the Alexandria database"}, "ground_state": {"method": "r²SCAN", "program": "our DFT code", "energy_above_hull_meV_per_atom": 46, "magnetic_order": "none"}, "run_times": {"this_property": ["Our DFT code, r²SCAN single point with Bader charges (14 atoms, 240 k-points): 24 s on 16 vCPUs (AMD EPYC)."]}}